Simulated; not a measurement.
{"material": "Hf0.5Zr0.5O2, as a (101) film at -1% biaxial strain", "series": ["Hf0.5Zr0.5O2, in a cell of 32 formula units, as a film at -1% strain: the film's plane changes", "Hf0.5Zr0.5O2, in a cell of 32 formula units, as a (101) film: the strain changes", "Fluorite oxides, in a cell of 32 formula units, as a (101) film at -1% strain: the host changes"], "method": "Plane-wave PAW DFT in our DFT code, with static nuclei, in a neutral periodic cell of 32 formula units, Hf16Zr16O64. Structures were searched with the learned potential PET-MAD, which also proposed the steps, and relaxed on r²SCAN+rVV10's forces at the k-point (¼, ¼, ¼). Values in r²SCAN, PBEsol and LDA are each relaxed again in that functional, on its own lattice, and HSE06's are single points on the r²SCAN+rVV10 structures. Energies, gaps and charges are taken on four k-points that include Γ, after a search for lower electronic states, which also tries spin in the main method, and in the others if the gap is narrow. A gap is between the last filled and the first empty level there, a defect's included. The smooth cutoff is centred at 570 eV, or 510 eV in HSE06. The film is a bulk cell with no surfaces, whose plane is held at this strain from the same composition's stress-free polar phase (positive is tensile). It can stretch and shear out of that plane. The polar phase's long axis is a, its polar and spacer layers alternate along b, and its polar axis is c. Space groups are those of the pure oxides. Each phase was tested for a plateau by relaxing its atoms further, towards 0.001 eV/Å, and then its cell if they moved, and any fall of over 0.5 meV per formula unit was kept. The cations are in one fixed quasi-random arrangement. Coordinations are Hoppe's effective ones, with their weighted bond lengths. Each rival phase is clamped to the same plane, in the lowest of the orientations that fit it best. The polar phase has the film's named orientation, and is listed again in its own lowest one, which is the fair match for its rivals. Lattices are in the first one's axes. The other methods keep the main one's orientations, which needn't be their lowest, as the functionals differ in how far they favour a denser one. A phase that wasn't found may last in an orientation that fits less well. Two cells' levels are lined up by the mean electrostatic potential at their O atoms. There is no vibrational, surface or interface energy.", "known_errors": ["The checks against measurements give mean differences, for r²SCAN+rVV10 unless another method is named. Our marks were set beforehand. A value's is in brackets, and changes between compositions or stresses have to be within 50% of their size, with 80% going the right way.", "The polar phase's lattice constants, against measured ones of HfO2 with Ce, Y or Zr and of ZrO2: 0.6% off on 16 values (mark 1%). This met our marks.", "The HSE06 gap, against a film of Hf0.5Zr0.5O2: 6% too high on 1 value (mark 10%). This met our marks.", "The tetragonal phase's energy over the monoclinic's at 0 K, against the heats of that change in hot HfO2 and ZrO2: 28% too high on 2 values (mark 30%); the change is 98% off. This missed our marks.", "Whether the dopants with which one lab found a high remanent polarisation (Y, La, Sr, Ba, Nd, Sm and Er) favour polar over monoclinic HfO2, at 6.25%, more than those with a low one (Al, Ga, In, Mg, Co and Ni): 42 of 42 pairs go the right way. This met our marks. The order within either group wasn't tested.", "Which way HfO2's phases move with more Y, Sr, Ba, Mg or Ce, against experiment: 5 of 6 go the right way. This met our marks. The wrong one is Mg's.", "Other dopants weren't checked, nor the effects of vacancies or strain.", "VASP's r²SCAN+rVV10 differs by 6% on 23 energies (of 36 meV per formula unit on average).", "In undoped crystals, on 33 energies (of 47 meV per formula unit on average), the differences from the RPA are 6% for r²SCAN+rVV10, 33% for r²SCAN, 13% for PBEsol, 35% for LDA and 50% for HSE06.", "A doped cell's stress-free phases are searched twice, the second time harder. So a lower form may remain.", "Another quasi-random arrangement of the dopants changed 84 energies between phases by 24% on average, and 28 meV per formula unit at most."], "doubts": ["Some of these results are doubtful; see the notes after them."], "energy_over_the_polar_phase_meV_per_formula_unit": {"monoclinic (P2₁/c)": {"r²SCAN+rVV10": 55.8, "r²SCAN": 33.7, "PBEsol": 48.7, "LDA": 73.0, "HSE06": 17.7, "methods_agree_on_the_sign": "yes"}, "antipolar orthorhombic (Pbca)": {"r²SCAN+rVV10": -21.1, "r²SCAN": -17.4, "PBEsol": -17.9, "LDA": -19.8, "HSE06": -15.6, "methods_agree_on_the_sign": "yes"}, "tetragonal (P4₂/nmc)": {"r²SCAN+rVV10": 56.3, "r²SCAN": 58.8, "PBEsol": 52.4, "LDA": 40.4, "HSE06": 55.1, "methods_agree_on_the_sign": "yes"}, "best-oriented polar": {"r²SCAN+rVV10": 0.0, "r²SCAN": 0.0, "PBEsol": 0.0, "LDA": 0.0, "HSE06": 0.0, "methods_agree_on_the_sign": "too close to tell"}}, "lowest_of_these": {"r²SCAN+rVV10": "antipolar", "r²SCAN": "antipolar", "PBEsol": "antipolar", "LDA": "antipolar", "HSE06": "antipolar"}, "changes": {"from": "Hf0.5Zr0.5O2, as a (101) film at 0% biaxial strain", "the monoclinic (P2₁/c) phase's energy over that of the polar phase in the film's named orientation, in meV per formula unit": {"r²SCAN+rVV10": -36.0, "r²SCAN": -58.6, "PBEsol": -34.7, "LDA": -15.7, "HSE06": -81.3, "methods_agree_on_the_sign": "yes"}, "the antipolar orthorhombic (Pbca) phase's energy over that of the polar phase in the film's named orientation, in meV per formula unit": {"r²SCAN+rVV10": -5.4, "r²SCAN": -5.4, "PBEsol": -5.0, "LDA": -5.0, "HSE06": -5.2, "methods_agree_on_the_sign": "yes"}, "the tetragonal (P4₂/nmc) phase's energy over that of the polar phase in the film's named orientation, in meV per formula unit": {"r²SCAN+rVV10": 1.1, "r²SCAN": 1.2, "PBEsol": 0.6, "LDA": -0.4, "HSE06": -0.5, "methods_agree_on_the_sign": "too close to tell"}, "the best-oriented polar phase's energy over that of the polar phase in the film's named orientation, in meV per formula unit": {"r²SCAN+rVV10": 0.0, "r²SCAN": 0.0, "PBEsol": 0.0, "LDA": 0.0, "HSE06": 0.0, "methods_agree_on_the_sign": "too close to tell"}, "the polar phase's gap, in eV": {"r²SCAN+rVV10": 0.02, "r²SCAN": 0.02, "PBEsol": 0.02, "LDA": 0.01, "HSE06": 0.02, "methods_agree_on_the_sign": "too close to tell"}, "the polar phase's last filled and first empty levels, in eV": {"HSE06": [-0.02, 0.0]}}, "phases": {"polar orthorhombic (Pca2₁)": {"search": "PET-MAD relaxed 1 start, of which 1 kept this phase, and r²SCAN+rVV10 refined 1.", "r²SCAN+rVV10": {"a_b_c_A": [5.248, 4.989, 5.058], "angles_deg": [90.0, 88.9, 90.0], "volume_per_cation_site_A3": 33.11, "by_element": {"Hf": {"coordination": 6.8, "bond_A": 2.126, "bader_charge_e": 2.73}, "Zr": {"coordination": 6.8, "bond_A": 2.139, "bader_charge_e": 2.69}, "O": {"coordination": 3.4, "bond_A": 2.131, "bader_charge_e": -1.35}}, "mean_anion_shifts_from_fluorite_A": {"tetragonal_along_a": 0.354, "polar_along_c": 0.295, "antipolar_along_c": 0.294}, "mean_stress_in_the_plane_GPa": -4.1}, "r²SCAN": {"a_b_c_A": [5.264, 5.0, 5.075], "angles_deg": [90.0, 88.9, 90.0]}, "PBEsol": {"a_b_c_A": [5.241, 4.984, 5.052], "angles_deg": [90.0, 88.9, 90.0]}, "LDA": {"a_b_c_A": [5.197, 4.947, 5.009], "angles_deg": [90.0, 88.9, 90.0]}, "gap_eV": {"r²SCAN+rVV10": 4.6, "r²SCAN": 4.6, "PBEsol": 4.05, "LDA": 4.07, "HSE06": 5.74}}, "monoclinic (P2₁/c)": {"search": "PET-MAD relaxed 2 starts, of which 2 kept this phase, and r²SCAN+rVV10 refined 2.", "r²SCAN+rVV10": {"a_b_c_A": [5.487, 4.989, 5.175], "angles_deg": [90.1, 85.2, 90.1], "volume_per_cation_site_A3": 35.29, "by_element": {"Hf": {"coordination": 6.0, "bond_A": 2.1, "bader_charge_e": 2.73}, "Zr": {"coordination": 6.1, "bond_A": 2.119, "bader_charge_e": 2.69}, "O": {"coordination": 3.1, "bond_A": 2.113, "bader_charge_e": -1.36}}, "mean_stress_in_the_plane_GPa": 1.2}, "r²SCAN": {"a_b_c_A": [5.515, 5.0, 5.186], "angles_deg": [90.1, 85.1, 90.1]}, "PBEsol": {"a_b_c_A": [5.481, 4.984, 5.172], "angles_deg": [90.1, 85.1, 90.1]}, "LDA": {"a_b_c_A": [5.417, 4.947, 5.135], "angles_deg": [90.1, 85.3, 90.1]}, "gap_eV": {"r²SCAN+rVV10": 4.92, "r²SCAN": 4.91, "PBEsol": 4.34, "LDA": 4.34, "HSE06": 6.06}, "last_filled_and_first_empty_levels'_shifts_from_the_polar_phase_eV": {"HSE06": [-0.19, 0.13]}}, "antipolar orthorhombic (Pbca)": {"search": "PET-MAD relaxed 4 starts, of which 4 kept this phase, and r²SCAN+rVV10 refined 4.", "r²SCAN+rVV10": {"a_b_c_A": [5.233, 4.989, 5.056], "angles_deg": [90.0, 89.1, 90.0], "volume_per_cation_site_A3": 32.99, "by_element": {"Hf": {"coordination": 6.9, "bond_A": 2.131, "bader_charge_e": 2.73}, "Zr": {"coordination": 6.8, "bond_A": 2.143, "bader_charge_e": 2.69}, "O": {"coordination": 3.5, "bond_A": 2.135, "bader_charge_e": -1.35}}, "mean_stress_in_the_plane_GPa": -2.9}, "r²SCAN": {"a_b_c_A": [5.244, 5.0, 5.072], "angles_deg": [90.0, 89.2, 90.0]}, "PBEsol": {"a_b_c_A": [5.226, 4.984, 5.049], "angles_deg": [90.0, 89.1, 90.0]}, "LDA": {"a_b_c_A": [5.186, 4.947, 5.005], "angles_deg": [90.0, 89.1, 90.0]}, "gap_eV": {"r²SCAN+rVV10": 4.55, "r²SCAN": 4.53, "PBEsol": 3.98, "LDA": 4.0, "HSE06": 5.69}, "last_filled_and_first_empty_levels'_shifts_from_the_polar_phase_eV": {"HSE06": [-0.12, -0.17]}}, "tetragonal (P4₂/nmc)": {"search": "PET-MAD relaxed 2 starts, of which 2 kept this phase, and r²SCAN+rVV10 refined 2.", "r²SCAN+rVV10": {"a_b_c_A": [5.199, 4.989, 5.08], "angles_deg": [90.0, 89.2, 90.0], "volume_per_cation_site_A3": 32.94, "by_element": {"Hf": {"coordination": 6.6, "bond_A": 2.134, "bader_charge_e": 2.74}, "Zr": {"coordination": 6.7, "bond_A": 2.147, "bader_charge_e": 2.7}, "O": {"coordination": 3.3, "bond_A": 2.14, "bader_charge_e": -1.36}}, "mean_stress_in_the_plane_GPa": -4.0}, "r²SCAN": {"a_b_c_A": [5.224, 5.0, 5.092], "angles_deg": [90.0, 89.2, 90.0]}, "PBEsol": {"a_b_c_A": [5.183, 4.984, 5.073], "angles_deg": [90.0, 89.3, 90.0]}, "LDA": {"a_b_c_A": [5.117, 4.947, 5.033], "angles_deg": [90.0, 89.6, 90.0]}, "gap_eV": {"r²SCAN+rVV10": 4.84, "r²SCAN": 4.85, "PBEsol": 4.24, "LDA": 4.15, "HSE06": 5.97}, "last_filled_and_first_empty_levels'_shifts_from_the_polar_phase_eV": {"HSE06": [-0.14, 0.09]}}, "non-polar orthorhombic (Pbcn)": {"search": "PET-MAD relaxed 2 starts, of which 0 kept this phase, and r²SCAN+rVV10 refined 1.", "not_found": "In r²SCAN+rVV10 it relaxed to a structure nearer to the monoclinic phase. It ended 0.21 Å rms from the pure monoclinic phase, with 0 atoms over 0.7 Å from its sites, and 47% of the way to the Pbcn phase. That end lies at +55.8 meV per formula unit from the polar phase."}, "best-oriented polar": {"search": "PET-MAD relaxed 4 starts, of which 4 kept this phase, and r²SCAN+rVV10 refined 4.", "r²SCAN+rVV10": {"a_b_c_A": [5.248, 4.989, 5.058], "angles_deg": [90.0, 88.9, 90.0], "volume_per_cation_site_A3": 33.11, "by_element": {"Hf": {"coordination": 6.8, "bond_A": 2.126, "bader_charge_e": 2.73}, "Zr": {"coordination": 6.8, "bond_A": 2.139, "bader_charge_e": 2.69}, "O": {"coordination": 3.4, "bond_A": 2.131, "bader_charge_e": -1.35}}, "mean_stress_in_the_plane_GPa": -4.1}, "r²SCAN": {"a_b_c_A": [5.264, 5.0, 5.075], "angles_deg": [90.0, 88.9, 90.0]}, "PBEsol": {"a_b_c_A": [5.241, 4.984, 5.052], "angles_deg": [90.0, 88.9, 90.0]}, "LDA": {"a_b_c_A": [5.197, 4.947, 5.009], "angles_deg": [90.0, 88.9, 90.0]}, "gap_eV": {"r²SCAN+rVV10": 4.6, "r²SCAN": 4.6, "PBEsol": 4.05, "LDA": 4.07, "HSE06": 5.74}, "last_filled_and_first_empty_levels'_shifts_from_the_polar_phase_eV": {"HSE06": [0.0, 0.0]}}}, "r²SCAN+rVV10_structure_of_the_polar_phase": {"cell_A": [[10.496, 0.004, 0.092], [0.0, 9.979, 0.0], [0.1, 0.004, 10.116]], "fractional_positions": {"Hf": "0.0163 0.0089 0.0003; 0.0163 0.0094 0.5001; 0.9831 0.2397 0.7493; 0.0165 0.5090 0.5008; 0.9838 0.7403 0.2503; 0.2666 0.2418 0.5003; 0.2664 0.7410 0.5000; 0.4836 0.2407 0.2503; 0.4839 0.2406 0.7501; 0.5168 0.5088 0.0005; 0.5165 0.5085 0.5004; 0.4837 0.7396 0.2499; 0.7335 0.0104 0.7500; 0.7662 0.2406 0.9998; 0.7663 0.2411 0.5006; 0.7664 0.7417 0.0009", "Zr": "0.9840 0.2406 0.2501; 0.0149 0.5085 0.9997; 0.9835 0.7415 0.7498; 0.2339 0.0088 0.2500; 0.2336 0.0100 0.7488; 0.2663 0.2417 0.9999; 0.2342 0.5095 0.2501; 0.2339 0.5091 0.7491; 0.2655 0.7410 0.0000; 0.5162 0.0086 0.0001; 0.5157 0.0091 0.4997; 0.4844 0.7404 0.7496; 0.7340 0.0095 0.2494; 0.7336 0.5090 0.2499; 0.7339 0.5086 0.7500; 0.7665 0.7419 0.5000", "O": "0.1318 0.1444 0.1247; 0.1173 0.1463 0.3760; 0.1312 0.1471 0.6244; 0.1155 0.1463 0.8747; 0.0650 0.4120 0.1836; 0.1841 0.4115 0.4346; 0.0639 0.4120 0.6835; 0.1850 0.4120 0.9337; 0.1314 0.6459 0.1261; 0.1169 0.6471 0.3759; 0.1324 0.6457 0.6242; 0.1168 0.6461 0.8751; 0.0648 0.9113 0.1825; 0.1848 0.9117 0.4348; 0.0641 0.9135 0.6823; 0.1845 0.9123 0.9330; 0.3829 0.1051 0.1257; 0.3669 0.1057 0.3752; 0.3822 0.1063 0.6248; 0.3676 0.1047 0.8745; 0.3155 0.3374 0.1842; 0.4342 0.3398 0.4323; 0.3152 0.3371 0.6829; 0.4356 0.3395 0.9317; 0.3831 0.6043 0.1249; 0.3675 0.6045 0.3754; 0.3822 0.6047 0.6238; 0.3677 0.6033 0.8753; 0.3160 0.8370 0.1845; 0.4348 0.8384 0.4322; 0.3147 0.8379 0.6819; 0.4345 0.8388 0.9329; 0.6320 0.1469 0.1251; 0.6172 0.1481 0.3753; 0.6324 0.1465 0.6256; 0.6180 0.1472 0.8747; 0.5642 0.4121 0.1831; 0.6845 0.4114 0.4343; 0.5641 0.4118 0.6828; 0.6847 0.4111 0.9345; 0.6317 0.6463 0.1251; 0.6161 0.6461 0.3753; 0.6320 0.6447 0.6249; 0.6171 0.6461 0.8764; 0.5652 0.9116 0.1844; 0.6852 0.9126 0.4338; 0.5654 0.9133 0.6846; 0.6858 0.9115 0.9327; 0.8821 0.1045 0.1238; 0.8671 0.1044 0.3759; 0.8817 0.1040 0.6248; 0.8670 0.1034 0.8746; 0.8150 0.3380 0.1813; 0.9337 0.3396 0.4339; 0.8148 0.3365 0.6834; 0.9342 0.3380 0.9312; 0.8821 0.6059 0.1254; 0.8684 0.6040 0.3754; 0.8826 0.6043 0.6251; 0.8658 0.6052 0.8758; 0.8152 0.8371 0.1838; 0.9355 0.8400 0.4317; 0.8147 0.8388 0.6839; 0.9347 0.8390 0.9346"}}, "notes_on_the_results": {"doubts": ["The cell that is listed as the monoclinic phase is strongly distorted, and lies 36% of the way to the tetragonal phase."]}, "run_times": ["one phase's search with PET-MAD, and its r²SCAN+rVV10 relaxations in our DFT code, 5 runs (96 atoms): 59 to 85 s each on 4 vCPUs (AMD EPYC).", "tighter r²SCAN+rVV10 relaxations of the phases in our DFT code, 6 runs (96 atoms): 61 to 124 s each on 8 vCPUs (AMD EPYC 9755, Intel Xeon).", "one phase's r²SCAN+rVV10 relaxations in our DFT code as a clamped film, with starts and steps from PET-MAD, 6 runs (96 atoms): 64 to 266 s each on 8 vCPUs (AMD EPYC 9755, Intel Xeon).", "r²SCAN+rVV10 single points in our DFT code, with a search for lower electronic states and Bader charges (96 atoms): 2,596 s on 8 vCPUs (AMD EPYC 9755).", "the phases, bands and saddle relaxed again in r²SCAN, in our DFT code, with steps from PET-MAD (96 atoms): 2,174 s on 8 vCPUs (AMD EPYC 9755).", "tighter r²SCAN relaxations of the phases in our DFT code (96 atoms): 284 s on 8 vCPUs (AMD EPYC 9755).", "r²SCAN single points in our DFT code, with a search for lower electronic states (96 atoms): 1,033 s on 8 vCPUs (AMD EPYC 9755).", "the phases, bands and saddle relaxed again in PBEsol, in our DFT code, with steps from PET-MAD (96 atoms): 1,218 s on 8 vCPUs (AMD EPYC 9755).", "tighter PBEsol relaxations of the phases in our DFT code (96 atoms): 281 s on 8 vCPUs (AMD EPYC 9755).", "PBEsol single points in our DFT code, with a search for lower electronic states (96 atoms): 223 s on 8 vCPUs (AMD EPYC 9755).", "the phases, bands and saddle relaxed again in LDA, in our DFT code, with steps from PET-MAD (96 atoms): 1,459 s on 8 vCPUs (AMD EPYC 9755).", "tighter LDA relaxations of the phases in our DFT code (96 atoms): 162 s on 8 vCPUs (AMD EPYC 9755).", "LDA single points in our DFT code, with a search for lower electronic states (96 atoms): 177 s on 8 vCPUs (AMD EPYC 9755).", "HSE06 single points in our DFT code, with a search for lower electronic states, 2 runs (96 atoms): 71 to 76 s each on one H100."]}